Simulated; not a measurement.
{"formula": "Cs2Rb3SrBr6", "space_group": "C2/m", "property": "plasma frequency and Fermi velocity", "method": {"name": "r²SCAN+rVV10", "program": "The DFT code and BoltzTraP2 26.3.1", "known_error": "In our tests on 28 metals, its plasma frequencies missed the measured ones by 13% in the median and were mostly too high, most of all in the magnets Fe and FeSn, at 1.7 and 2.6 times the measured."}, "notes": ["BoltzTraP2 interpolated the bands from 150 irreducible k-points. The sums over the Fermi surface are at 300 K, without spin–orbit coupling. The plasma frequency is Drude's, unscreened. All electrons are taken to have one mean free path λ, which isn't calculated. Correlations that make electrons heavier are left out."], "values": {"plasma_frequency_eV": 1.68, "rms_fermi_velocity_1e5_m_per_s": 4.44, "resistivity_times_mean_free_path_1e-16_ohm_m2": 84.6, "lowest_plasma_frequency_eV": 1.38, "highest_plasma_frequency_eV": 2.02, "resistivity_times_mean_free_path_along_best_axis_1e-16_ohm_m2": 64.0, "resistivity_times_mean_free_path_along_worst_axis_1e-16_ohm_m2": 116}, "structure": {"cell": {"a": 8.702, "b": 14.905, "c": 8.462, "beta": 109.78}, "sites": [["Cs", "4g", 0, 0.1648, 0], ["Rb", "2c", 0, 0, 0.5], ["Rb", "4h", 0, 0.3279, 0.5], ["Sr", "2b", 0, 0.5, 0], ["Br", "4i", 0.2933, 0, 0.2365], ["Br", "8j", 0.2216, 0.3552, 0.2319]], "relaxed_in": "r²SCAN+rVV10", "starting_structure": "a calculated one from the Alexandria database"}, "ground_state": {"method": "r²SCAN+rVV10", "program": "dft", "energy_above_hull_meV_per_atom": 82, "magnetic_order": "none"}, "notes_on_the_results": {"notes": ["The plasma frequency is 2.02 eV at 6° from [101], 1.58 at 4° from [10−1] and 1.38 along b, with a root mean square of 1.68. On their own k-mesh, these sums have 0.24 states per eV and atom at the Fermi level.", "The resistivity times λ is 64.0 × 10⁻¹⁶ Ω m² at 5° from [101], 89.0 at 3° from [10−1] and 116 along b, with a harmonic mean of 84.6.", "The remaining notes are on the crystal's structure and ground state.", "The ground state's Fermi level lies about 1.0 eV above a gap of about 4.6 eV, with 1 electron between them for every 12 atoms."]}, "run_times": {"this_property": ["r²SCAN+rVV10 single point with band energies, 3 runs (12 atoms, 96 k-points): from 13 s (bands at 150 k-points) to 46 s (bands at 320 k-points) on 16 vCPUs (Intel Xeon), summing to 77 s.", "BoltzTraP2, band interpolation and Boltzmann transport, 2 runs (12 atoms, 4 bands): 2 s (150 irreducible k-points) and 3 s (53 irreducible k-points) on 4 vCPUs (AMD EPYC).", "Together these used 21 vCPU-minutes."]}}